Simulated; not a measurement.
{"material": "amorphous SiO₂/largely crystalline HfO₂ with an oxide layer of 75% Li and 25% Mo", "family": "dipole layers between amorphous silica and largely crystalline hafnia", "design": {"dopant": "Mo", "codopant": "Li", "share": 75}, "added_cations_1e14_per_cm2": {"Li": 5.44, "Mo": 1.81}, "method": "Learned potentials made this structure. NEP89 quenched the two films, and PET-MAD relaxed them, and then, with every mass set to 25 u, melted the middle of the stack at 5000 K, held it at 3200 K for 4.5 ps, cooled it to 1400 K in 9 ps and then to 100 K, and relaxed it. r²SCAN at 500 eV (PAW, Γ point, dipole correction) then relaxed it for up to 12 steps, towards 0.12 eV/Å. Atoms tagged 0 stayed where the potentials put them, and those tagged 2 moved as one body. The undoped stacks' and crystalline oxides' values were calculated beforehand in the DFT code, with the same PAW files. A threshold shift is the vacuum step of a blank, which is the same stack with a layer of HfO₂, less this stack's.", "check_against_measurements": "This method missed its check: for six elements, differences between mean shifts were 0.32 V off, where 0.25 was allowed and predicting no change gives 0.44. That supports a large change's direction, and not its size. The other quantities are unchecked. No measured shift was compared for Li. No measured shift was compared for Mo.", "limits": "There is no silicon channel, gate metal or fixed charge, and the layer was put at the interface by hand. The potentials have no explicit long-range electrostatics. PET-MAD's energies favour large dipoles more than r²SCAN's do, so it probably exaggerates differences between layers. The slab's free faces can set its gap. The melt's height is fixed by an assumed volume for each oxide, which the added thickness mostly repeats.", "note": "This is one small glass. Its step scatters from glass to glass by 0.6 to 1.2 V, depending on the layer, so only the mean of many is a prediction. A state's shares are as the DFT code divides it among the atoms, and another division would give other shares.", "zero_of_the_shifts": "The blank only adds HfO₂ to HfO₂, which should shift nothing, yet its vacuum step lies 0.26 ± 0.05 V from that of the stack with no layer, for an unknown cause. So the zero of these shifts is unsure by about that much, and those from the blank were mostly more negative than the measured ones.", "threshold_shift_of_all_cells_V": {"mean": -0.818, "standard_error": 0.082, "cells": 128, "mean_from_the_stack_with_no_layer": -0.553}, "r2SCAN": {"vacuum_step_hafnia_less_silica_eV": 0.433, "slab_gap_eV": 2.663, "highest_filled_state_shares": {"O": 0.95, "Si": 0.0, "Hf": 0.05, "Li": 0.0, "Mo": 0.0}, "lowest_empty_state_shares": {"O": 0.4, "Si": 0.01, "Hf": 0.03, "Li": 0.01, "Mo": 0.55}, "threshold_shift_V": -1.982, "largest_force_left_eV_per_angstrom": 0.106, "dopants": {"Li": {"effective_coordination_number": 3.39, "oxygen_bond_angstrom": 1.952, "share_of_its_oxygens_on_Si": 0.35, "share_of_its_oxygens_on_Hf": 0.75}, "Mo": {"effective_coordination_number": 4.17, "oxygen_bond_angstrom": 1.806, "share_of_its_oxygens_on_Si": 0.22, "share_of_its_oxygens_on_Hf": 0.56}}, "Si_O_Si_bridges": 44, "oxygens_on_one_Si": 8, "O_O_bonds": 0}, "structure_from_the_learned_potentials": {"cell_angstrom": [10.5, 10.5, 28.0], "elements": "O O Si O O O O O O O Si O O O Si Si O O Si Si O O Si Si O O Si O Si Si O Si Si Si Si Si O Si Si O Si O Si O O O O O Si O O O O O O Si O O O O O O O Si O O Si O O O O O Hf O O Hf O O O O O Hf Hf Hf O Hf O O O O Hf O O O Hf O O Hf Hf O O O O O O O Hf O O O Hf Hf Hf O O O O O O O O Hf O O O Hf Hf Hf O Hf O Hf O O Hf O O O O Hf Hf Hf O O O Li O Li O Li Mo O O Li O Li Mo Li O O O", "tags": "01011101001011010000100101111100011100000000010100001111011111011111100021121221221111222221221111221121121221112112212122112112122221121122122111111111111111111", "positions_angstrom": [[8.918, 8.432, 8.237], [1.251, 7.544, 14.945], [9.775, 1.052, 7.003], [7.895, 10.032, 9.995], [9.889, 8.513, 10.678], [5.774, 0.623, 10.943], [4.837, 8.443, 7.835], [9.806, 6.552, 12.428], [6.283, 1.078, 8.451], [0.777, 1.049, 6.416], [6.031, 7.186, 11.032], [5.702, 6.305, 5.406], [0.425, 0.909, 11.081], [5.008, 6.691, 9.855], [7.134, 6.383, 6.279], [1.215, 8.784, 13.854], [3.78, 4.45, 5.152], [2.109, 9.531, 5.291], [1.842, 8.138, 6.132], [5.511, 2.351, 7.805], [8.465, 7.908, 18.364], [2.535, 3.349, 7.105], [4.111, 5.93, 5.802], [8.019, 3.719, 10.282], [6.579, 3.515, 7.582], [1.34, 8.164, 12.308], [0.394, 1.732, 9.738], [0.765, 6.225, 10.28], [0.261, 7.331, 11.397], [8.528, 8.57, 9.772], [4.159, 5.885, 7.426], [8.142, 3.76, 7.304], [2.794, 3.078, 8.674], [3.635, 0.23, 13.765], [1.092, 4.602, 10.458], [9.896, 4.939, 12.6], [8.94, 2.442, 6.704], [2.239, 0.499, 5.989], [9.228, 8.556, 6.646], [8.087, 7.658, 5.877], [5.133, 6.892, 8.269], [8.111, 5.044, 6.279], [3.501, 2.99, 5.841], [4.367, 2.756, 8.874], [4.866, 2.257, 6.331], [0.187, 3.354, 9.878], [2.849, 6.98, 5.483], [6.484, 4.151, 10.6], [3.508, 9.333, 8.164], [3.264, 0.193, 7.27], [6.653, 6.576, 7.821], [2.259, 8.384, 7.701], [7.488, 7.486, 10.365], [3.327, 1.77, 14.02], [3.587, 0.019, 12.109], [4.661, 9.94, 11.063], [0.204, 7.961, 6.189], [2.469, 4.345, 9.649], [7.919, 2.063, 10.439], [6.146, 6.109, 12.211], [5.384, 8.593, 11.532], [8.81, 2.488, 15.299], [8.663, 4.085, 8.815], [6.993, 0.843, 9.889], [3.68, 9.77, 9.736], [8.884, 4.312, 11.496], [5.896, 4.474, 12.125], [1.972, 1.754, 9.193], [0.916, 4.455, 12.084], [9.102, 10.183, 6.394], [2.8, 1.732, 5.058], [9.939, 0.973, 8.623], [10.213, 8.0, 22.515], [8.449, 10.31, 19.312], [3.225, 0.352, 17.453], [6.712, 2.752, 22.517], [1.4, 5.25, 19.376], [1.465, 4.045, 22.889], [3.212, 1.276, 21.128], [5.036, 0.039, 19.327], [10.211, 9.251, 20.931], [3.213, 2.75, 22.515], [6.719, 8.966, 18.808], [9.638, 0.591, 15.289], [3.503, 8.226, 16.558], [10.322, 3.941, 18.848], [8.463, 1.606, 22.942], [3.212, 6.527, 21.13], [6.714, 6.526, 21.129], [8.461, 9.295, 22.889], [8.463, 5.414, 21.417], [1.448, 8.118, 18.537], [10.214, 6.529, 21.126], [1.462, 1.604, 22.94], [0.029, 3.729, 15.611], [9.572, 4.592, 14.092], [1.781, 4.413, 14.914], [1.343, 1.192, 17.611], [3.213, 8.001, 22.517], [4.962, 1.604, 22.941], [6.85, 2.098, 18.463], [8.169, 10.44, 16.414], [10.212, 1.278, 21.129], [9.952, 2.241, 17.973], [4.544, 3.103, 18.008], [4.963, 6.854, 22.941], [6.825, 3.373, 15.313], [6.712, 9.25, 20.933], [10.212, 4.002, 20.935], [7.853, 0.342, 13.95], [6.592, 4.013, 18.728], [10.124, 9.122, 18.741], [6.714, 7.999, 22.516], [0.811, 1.798, 15.653], [6.746, 3.57, 13.204], [4.958, 4.045, 22.89], [8.459, 4.046, 22.891], [1.815, 3.003, 18.341], [6.713, 1.277, 21.13], [7.164, 4.566, 16.876], [8.465, 6.854, 22.942], [4.962, 0.164, 21.417], [4.95, 8.023, 18.879], [0.049, 10.151, 17.006], [3.212, 4.001, 20.932], [3.233, 4.412, 18.757], [3.46, 3.752, 14.072], [1.461, 0.165, 21.414], [6.073, 1.625, 15.829], [4.962, 5.415, 21.417], [4.962, 9.295, 22.89], [8.461, 0.166, 21.416], [6.712, 4.0, 20.934], [10.285, 5.025, 17.13], [5.183, 1.233, 17.649], [1.461, 9.295, 22.888], [5.968, 9.809, 17.051], [8.464, 4.867, 19.247], [3.213, 9.249, 20.932], [10.213, 2.75, 22.517], [3.284, 9.106, 18.7], [1.462, 5.415, 21.417], [1.461, 6.854, 22.942], [1.321, 0.064, 19.311], [2.794, 5.685, 17.151], [1.081, 6.39, 18.001], [3.855, 6.384, 14.493], [8.398, 1.192, 18.051], [4.922, 4.006, 15.229], [10.014, 10.152, 12.004], [6.74, 10.002, 15.223], [5.022, 5.219, 19.33], [10.407, 9.729, 13.89], [7.28, 1.738, 12.747], [4.324, 4.188, 12.307], [2.228, 0.483, 10.858], [2.821, 6.852, 15.76], [8.489, 6.032, 17.586], [5.073, 10.214, 14.268], [2.493, 9.692, 14.235], [7.011, 8.363, 14.945]]}, "structure_after_r2SCAN": {"cell_angstrom": [10.5, 10.5, 28.0], "elements": "O O Si O O O O O O O Si O O O Si Si O O Si Si O O Si Si O O Si O Si Si O Si Si Si Si Si O Si Si O Si O Si O O O O O Si O O O O O O Si O O O O O O O Si O O Si O O O O O Hf O O Hf O O O O O Hf Hf Hf O Hf O O O O Hf O O O Hf O O Hf Hf O O O O O O O Hf O O O Hf Hf Hf O O O O O O O O Hf O O O Hf Hf Hf O Hf O Hf O O Hf O O O O Hf Hf Hf O O O Li O Li O Li Mo O O Li O Li Mo Li O O O", "tags": "01011101001011010000100101111100011100000000010100001111011111011111100021121221221111222221221111221121121221112112212122112112122221121122122111111111111111111", "positions_angstrom": [[8.918, 8.432, 8.237], [1.1, 7.428, 14.809], [9.775, 1.052, 7.003], [7.853, 10.025, 9.997], [9.845, 8.497, 10.641], [5.677, 0.601, 10.895], [4.837, 8.443, 7.835], [9.741, 6.535, 12.356], [6.283, 1.078, 8.451], [0.777, 1.049, 6.416], [5.98, 7.168, 11.03], [5.702, 6.305, 5.406], [0.381, 0.867, 11.063], [4.971, 6.679, 9.839], [7.134, 6.383, 6.279], [1.101, 8.685, 13.757], [3.78, 4.45, 5.152], [2.109, 9.531, 5.291], [1.842, 8.138, 6.132], [5.511, 2.351, 7.805], [8.29, 7.743, 18.168], [2.535, 3.349, 7.105], [4.111, 5.93, 5.802], [7.982, 3.706, 10.267], [6.579, 3.515, 7.582], [1.339, 8.088, 12.208], [0.399, 1.722, 9.739], [0.695, 6.195, 10.207], [0.212, 7.298, 11.333], [8.473, 8.561, 9.764], [4.159, 5.885, 7.426], [8.142, 3.76, 7.304], [2.794, 3.078, 8.674], [3.481, 0.167, 13.721], [1.063, 4.595, 10.436], [9.848, 4.933, 12.586], [8.94, 2.442, 6.704], [2.239, 0.499, 5.989], [9.228, 8.556, 6.646], [8.087, 7.658, 5.877], [5.133, 6.892, 8.269], [8.111, 5.044, 6.279], [3.501, 2.99, 5.841], [4.367, 2.756, 8.874], [4.866, 2.257, 6.331], [0.175, 3.333, 9.878], [2.849, 6.98, 5.483], [6.454, 4.171, 10.516], [3.508, 9.333, 8.164], [3.264, 0.193, 7.27], [6.653, 6.576, 7.821], [2.259, 8.384, 7.701], [7.436, 7.473, 10.345], [3.211, 1.716, 13.934], [3.472, -0.055, 12.069], [4.597, 9.915, 11.064], [0.204, 7.961, 6.189], [2.443, 4.347, 9.629], [7.882, 2.056, 10.426], [6.056, 6.064, 12.178], [5.341, 8.577, 11.518], [8.651, 2.318, 14.835], [8.663, 4.085, 8.815], [6.941, 0.837, 9.92], [3.613, 9.725, 9.732], [8.864, 4.251, 11.485], [5.808, 4.428, 12.036], [1.968, 1.75, 9.18], [0.888, 4.477, 12.067], [9.102, 10.183, 6.394], [2.8, 1.732, 5.058], [9.939, 0.973, 8.623], [9.995, 7.802, 22.319], [8.256, 10.147, 19.1], [3.045, 0.147, 17.229], [6.495, 2.554, 22.322], [1.184, 5.064, 19.179], [1.248, 3.848, 22.694], [2.995, 1.079, 20.932], [4.802, -0.152, 19.124], [9.993, 9.054, 20.736], [2.995, 2.553, 22.32], [6.556, 8.783, 18.614], [9.489, 0.418, 15.111], [3.421, 8.0, 16.29], [10.108, 3.783, 18.646], [8.245, 1.409, 22.746], [2.995, 6.33, 20.934], [6.496, 6.329, 20.934], [8.243, 9.098, 22.694], [8.245, 5.217, 21.221], [1.284, 7.962, 18.323], [9.996, 6.332, 20.93], [1.244, 1.407, 22.744], [-0.168, 3.518, 15.52], [9.476, 4.599, 14.062], [1.602, 4.206, 14.866], [1.21, 0.989, 17.385], [2.995, 7.803, 22.321], [4.744, 1.407, 22.745], [6.642, 1.926, 18.31], [7.997, 10.35, 16.237], [9.994, 1.08, 20.933], [9.707, 2.231, 17.483], [4.3, 2.894, 17.781], [4.746, 6.657, 22.746], [6.622, 3.241, 15.171], [6.494, 9.053, 20.737], [9.994, 3.804, 20.739], [7.732, 0.117, 13.743], [6.387, 3.838, 18.564], [9.947, 8.959, 18.554], [6.496, 7.802, 22.321], [0.662, 1.596, 15.428], [6.682, 3.556, 13.098], [4.741, 3.848, 22.694], [8.241, 3.849, 22.696], [1.559, 2.769, 18.236], [6.495, 1.08, 20.934], [7.014, 4.39, 16.714], [8.247, 6.657, 22.746], [4.745, -0.033, 21.221], [4.778, 7.829, 18.673], [-0.133, 9.993, 16.816], [2.995, 3.803, 20.736], [3.01, 4.186, 18.587], [3.286, 3.716, 13.916], [1.244, -0.033, 21.218], [5.929, 1.472, 15.651], [4.745, 5.217, 21.222], [4.744, 9.097, 22.694], [8.243, -0.032, 21.221], [6.494, 3.802, 20.738], [10.11, 4.914, 16.978], [5.01, 1.054, 17.455], [1.243, 9.098, 22.692], [5.821, 9.642, 16.875], [8.246, 4.692, 19.061], [2.995, 9.052, 20.737], [9.995, 2.553, 22.322], [3.145, 8.913, 18.524], [1.244, 5.218, 21.222], [1.244, 6.657, 22.746], [1.072, -0.081, 19.105], [2.608, 5.52, 17.008], [0.885, 6.223, 17.82], [3.558, 6.077, 14.243], [8.21, 1.055, 17.843], [4.752, 3.868, 15.081], [9.833, 10.12, 11.91], [6.602, 9.855, 15.033], [4.793, 5.008, 19.133], [10.25, 9.558, 13.722], [7.882, 2.01, 12.996], [4.243, 4.092, 12.156], [2.1, 0.24, 10.846], [2.645, 6.64, 15.59], [8.323, 5.859, 17.376], [4.893, 10.056, 14.186], [2.307, 9.66, 14.181], [6.876, 8.21, 14.791]]}, "run_times": ["melt and quench of 2 cells with the learned potential PET-MAD, 64 runs (161 atoms): 2,026 to 5,312 s each on 4 vCPUs (AMD EPYC, Intel Xeon).", "r²SCAN relaxation, 128 runs (161 atoms): 101 to 1,311 s each on 16 vCPUs (AMD EPYC, Intel Xeon).", "HSE06 single point, 4 runs (161 atoms): 416 to 1,036 s each on 16 vCPUs (AMD EPYC, Intel Xeon)."]}